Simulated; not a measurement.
{"formula": "Co3O4", "space_group": "Fd-3m", "property": "the optical frequencies, with the atoms that move in each", "method": {"name": "lattice dynamics at Γ, starting from the crystal as relaxed in vdW-DF3-opt2", "program": "VASP 6.6.1", "run_in": "vdW-DF3-opt2", "as_run": ["VASP calculated the vibrations at Γ from displacements in vdW-DF3-opt2, for the relaxed crystal, in its magnetic order."], "in_general": "The harmonic frequencies at the zone centre of the primitive cell are calculated in the ground state's own method and magnetic order, for a metal or an insulator. They leave out the longitudinal shift, anharmonicity and the rest of the zone, so they can't show that a crystal is stable. Against 15 or more crystals' measurements, r²SCAN's and HSE06's highest frequency was typically 2 or 3% off, more if soft. Our DFT code gives the force constants, or VASP the forces on displaced atoms, from which our own scripts take them. The scripts impose the crystal's symmetry and the acoustic sum rule, and find the modes."}, "notes": ["VASP calculated the vibrations at Γ from displacements in vdW-DF3-opt2, for the relaxed crystal, in its magnetic order."], "structure": {"origin_choice": 2, "cell": {"a": 8.045}, "sites": [["Co", "8a", 0.125, 0.125, 0.125], ["Co", "16d", 0.5, 0.5, 0.5], ["O", "32e", 0.2626, 0.2626, 0.2626]], "relaxed_in": "vdW-DF3-opt2", "starting_structure": "a measured one from the Crystallography Open Database"}, "values": {"lowest_optical_vibration_at_Γ_in_cm⁻¹": 183, "highest_vibration_at_Γ_without_the_longitudinal_shift_in_cm⁻¹": 631}, "notes_on_the_results": {"notes": ["Optical vibrations at Γ in cm⁻¹, each with the element that has the largest share of its kinetic energy: 183 (×3, 92% Co), 214 (×3, 87% Co), 227 (×3, 80% Co), 343 (×2, 97% Co), 368 (×3, 93% Co), 430 (×3, 100% O), 450 (100% Co), 460 (×2, 100% O), 490 (×3, 95% O), 500 (×3, 80% O), 518 (×2, 97% O), 532 (×3, 66% O), 574 (×3, 97% O), 603 (×3, 87% O), 631 (100% O), 631 (100% O). In a polar crystal these are the transverse frequencies.", "Each element's frequency in cm⁻¹, if one of its atoms moved in every primitive cell, all in step, with the other atoms held, as a root mean square over sites and directions: Co 316 and O 506. The root mean square of all the frequencies at Γ, with the three acoustic ones as zero, is 435 cm⁻¹."]}, "run_times": {"this_calculation": ["VASP, vdW-DF3-opt2 forces in one displaced cell for Γ phonons, 4 runs (14 atoms, 7×7×7 k-mesh, spin-polarised): 6.5 to 13 min each on 16 vCPUs (AMD EPYC), summing to 42 min."]}}